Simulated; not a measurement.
{"formula": "NH4BC4N4", "space_group": "I4_1/a", "property": "spin–orbit splittings at the band edges", "method": {"name": "r²SCAN with spin–orbit coupling", "program": "dft", "known_error": "In our tests on 11 semiconductors with no atom heavier than tellurium, r²SCAN's split-off energies were typically 5% under the measured ones (in Carrier and Wei, arXiv:cond-mat/0403409), while its gaps are usually too narrow, and its spin splittings have had only one test against measurement (Sakano et al., arXiv:1205.3005)."}, "notes": ["The bands, and so the gap, were made self-consistent with spin–orbit coupling, with no atom moved.", "The crystal has an inversion, which with time reversal keeps every level twofold, so no band's spins are split.", "Coordinates of k are in the reciprocal axes of the conventional cell.", "The remaining notes are on the crystal's structure and ground state.", "In a crystal of molecules, the gap in r²SCAN+rVV10 was typically 35 to 45% narrower than by G₀W₀ in our tests."], "values": {"r²SCAN_gap_without_the_coupling_eV": 6.58, "r²SCAN_gap_with_the_coupling_eV": 6.58, "valence_top_at": "zone-boundary point k = (0, 0, 1)", "conduction_bottom_at": "near k = (0.14, 0.5, 0.03)", "valence_spin_splitting_meV": 0, "valence_spin_splitting_coefficient_α_eV_Å": 0, "conduction_spin_splitting_meV": 0, "conduction_spin_splitting_coefficient_α_eV_Å": 0}, "structure": {"origin_choice": 2, "cell": {"a": 6.969, "c": 14.326}, "sites": [["C", "16f", 0.1113, 0.1006, 0.1884], ["H", "16f", 0.0776, 0.1592, 0.5829], ["B", "4a", 0, 0.25, 0.125], ["N", "4b", 0, 0.25, 0.625], ["N", "16f", 0.1923, 0.4917, 0.7655]], "relaxed_in": "r²SCAN+rVV10", "starting_structure": "a measured one from the Crystallography Open Database"}, "ground_state": {"method": "r²SCAN+rVV10", "program": "dft", "energy_above_hull_meV_per_atom": 377, "magnetic_order": "none"}, "notes_on_the_results": {"notes": ["Without the coupling, neither edge is a threefold level that lies clear of the other bands, so no split-off energy is given.", "The remaining notes are on the crystal's structure and ground state.", "Its volume ends 7% smaller than in the measured structure from which it began. The calculation leaves out thermal and zero-point expansion."]}, "run_times": {"this_property": ["r²SCAN single point (28 atoms, 32 k-points): 7 s on 4 vCPUs (Intel Xeon).", "r²SCAN single point (28 atoms, 128 k-points): 3 s on 16 vCPUs (AMD EPYC).", "r²SCAN single point with band energies, 2 runs (28 atoms, 32 k-points): 3 s (bands at 34 k-points) and 4 s (bands at 31 k-points) on 16 vCPUs (AMD EPYC).", "r²SCAN single point with band energies (28 atoms, 32 k-points, bands at 15 k-points): 10 s on 4 vCPUs (Intel Xeon).", "r²SCAN+SOC single point with band energies (28 atoms, 32 k-points, with a search for the band edges over many further k-points): 17 s on 16 vCPUs (Intel Xeon).", "Together these used 8.3 vCPU-minutes."]}}